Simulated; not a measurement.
{"formula": "PtN2", "space_group": "Pa-3", "property": "relaxed structure and formation energy", "method": {"name": "r²SCAN", "program": "dft", "known_error": "On compounds other than oxides and halides in our tests, it missed measured formation enthalpies by 0.06 eV per atom and volumes by 1.6% on average. Its competing phases and elements may have used one too. Put on one zero, their energies agreed within 0.13 meV per atom in nine of ten, but about one magnetic run in fifty ended in another state."}, "notes": ["A learned potential took the relaxation's first steps, and DFT finished it. No distortion of lower symmetry was looked for, except any that an order of spins or orbitals brings, so the crystal may be unstable against one.", "The values with spin–orbit coupling rest on a further run, with no atom moved. All the others leave it out.", "The hull is built from a list of measured and predicted phases of these elements, in the same method. Most of those were relaxed by a learned potential and then loosely by DFT, which in a few left the potential's cell as it was.", "In our tests the cohesive energies of 22 transition metals missed by 0.4 eV per atom on average, and a compound carries its elements' errors in proportion.", "The formation energy is relative to fcc Pt and N₂ molecules.", "The relaxed crystal is itself among the listed phases, one from the Materials Project.", "The gap in r²SCAN is typically 20 to 30% too narrow, by our tests."], "structure": {"cell": {"a": 4.82}, "sites": [["Pt", "4a", 0, 0, 0], ["N", "8c", 0.4151, 0.4151, 0.4151]], "relaxed_in": "r²SCAN", "before_relaxation": {"source": "a calculated one from the Open Quantum Materials Database", "space_group": "Pa-3", "cell": {"a": 4.843}, "sites": [["Pt", "4a", 0, 0, 0], ["N", "8c", 0.4158, 0.4158, 0.4158]]}}, "values": {"formation_energy_eV_per_atom": 0.349, "energy_above_hull_meV_per_atom": 359, "cohesive_energy_eV_per_atom": 4.74, "band_gap_eV": 1.66, "gap_is_direct": false, "least_direct_gap_eV": 1.94, "density_g_per_cm3": 13.23, "volume_Å3_per_atom": 9.33, "magnetic_order": "none", "formation_energy_with_spin_orbit_eV_per_atom": 0.345, "band_gap_with_spin_orbit_eV": 1.64, "least_direct_gap_with_spin_orbit_eV": 1.93, "dimensions_of_bonding": 3, "is_polar": false, "nearest_neighbours_Å": {"N–N": 1.42, "Pt–N": 2.08}, "neighbours": {"Pt": "6 N at 2.08 Å [PtN₆ octahedron]", "N": "1 N at 1.42 Å and 3 Pt at 2.08 Å"}, "shortest_distances_of_other_pairs_Å": {"Pt–Pt": 3.41}, "lowest_mixture_of_other_formulas": [{"formula": "N2", "space_group": "Pa-3", "share_of_atoms": 0.667, "formation_energy_eV_per_atom": -0.016, "structure_is_from": "the Materials Project"}, {"formula": "Pt", "share_of_atoms": 0.333}], "energy_above_that_mixture_meV_per_atom": 359}, "notes_on_the_results": {"notes": ["Through its 6 N, Pt shares corners with 12 Pt (Pt–N–Pt 110°).", "Learned potentials relaxed some other structures of this formula and put them higher, and DFT didn't calculate them, so one may still be lower. The nearest is in space group Pnnm, and is estimated to lie about 45 meV per atom higher.", "No moments survive from a start with parallel spins.", "The band gap is indirect, from M to a point near k = (0.39, 0.39, 0.39). The least direct gap lies at M. Here k is in the reciprocal axes of the conventional cell."]}, "run_times": {"relaxation_and_ground_state": ["r²SCAN single point, 3 runs (12 atoms): from 3 s (54 k-points) to 6 s (432 k-points) on 4 vCPUs, summing to 14 s.", "r²SCAN relaxation (12 atoms, 5×5×5 k-mesh, 5 steps): 4 s on 4 vCPUs (AMD EPYC).", "r²SCAN single point with band energies, 3 runs (12 atoms, 5×5×5 k-mesh): from 3 s (bands at 11 k-points) to 6 s (bands at 7 k-points) on 4 vCPUs, summing to 14 s.", "r²SCAN+SOC single point with band energies, 2 runs (12 atoms, 54 k-points, bands at 11 k-points): 8 s each on 4 vCPUs (AMD EPYC).", "Together these used 3.2 vCPU-minutes."]}}